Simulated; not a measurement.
{"formula": "LaNi5", "space_group": "P6/mmm", "property": "phonon-limited electrical resistivity", "method": {"name": "An attempt at harmonic phonons and their coupling to each spin's electrons by linear response in PBEsol, without spin–orbit coupling, and then at the Boltzmann equation with the spins held as they came out, whose result our own script scales to the converged plasma energies", "program": "dft"}, "notes": ["Magnons and disorder of the spins are left out. They add to the resistivity and mix the two spins' currents, the more so the nearer the ordering temperature is, which isn't calculated here.", "These numbers are for spins that are held in order, which can itself make directions differ. If the real crystal orders only below 300 K, or not at all, then at 300 K its current isn't polarised, and any disordered moments may scatter more than the phonons do.", "It's in PBEsol since the DFT code's linear response in r²SCAN doesn't take magnets.", "The remaining notes are on the crystal's structure and ground state.", "r²SCAN can give a metal moments that are too large, or that the real one lacks, and can choose the wrong order."], "caution": "Some of these results are doubtful; see the notes after them.", "values": {"resistivity_300K_microohm_cm": null}, "structure": {"cell": {"a": 4.96, "c": 3.938}, "sites": [["La", "1a", 0, 0, 0], ["Ni", "2c", "1/3", "2/3", 0], ["Ni", "3g", 0.5, 0, 0.5]], "relaxed_in": "r²SCAN", "starting_structure": "a measured one from the Crystallography Open Database"}, "ground_state": {"method": "r²SCAN", "program": "dft", "energy_above_hull_meV_per_atom": 0, "magnetic_order": "ferromagnetic"}, "notes_on_the_results": {"notes": ["No value is given. Its moments change by 27% with the smearing and k-points of the linear response, so they are too fragile for it.", "The run's numbers follow all the same. They may be far off.", "The DFT code relaxed the crystal again in PBEsol, starting from the ground state's magnetic order, where its volume is 2.2% smaller. The moments within its atoms' spheres are 34% below the ground state's, and its net moment is 1.29 μB per formula unit, against the ground state's 1.78. Linear response gave its harmonic phonons and their coupling to each spin's electrons, on a mesh that stands for a supercell 12 Å wide.", "With the spins held as they came out, the Boltzmann equation gives a perfect crystal 26.6 μΩ cm from phonons at 300 K, as the inverse of its mean conductivity. It is 30.3 in the plane of a and b, and 21.3 along c. The mean free path, weighted by the current, is 5.95 nm.", "Carriers, in PBEsol: those of the majority spin have a plasma energy of 2.42 eV and 0.74 states per eV per atom, with λ = 0.44 and λ_tr = 0.59. Those of the minority have a plasma energy of 2.43 eV and 0.52 states per eV per atom, with λ = 0.24 and λ_tr = 0.28. λ_tr counts each collision by how much it turns the current.", "By Ziman's formula, each spin's conductivity goes as its plasma energy squared over λ_tr. If only phonons scatter, and no collision flips a spin, the current's spin polarisation is then −38% in the mean over directions, and runs from −44% to −33% with the direction.", "By Drude's formula, the resistivity is scaled from the plasma energies on the Fermi surface's mesh to the converged ones. On half as many points along each axis of that mesh, it differs by up to 4%. For a spin that carries much of the current, the density of states on the mesh for the Fermi surface is 4% below the converged one, so λ is probably about as much too low. The phonons' own mesh wasn't refined. The phonons were calculated directly at none of the wavevectors that would double the primitive cell, so an instability there could be missed."], "on_the_method": {"known_error": "It leaves out magnons and disorder of the spins, and in our tests it gave 0.24 to 0.79 times the measured resistivities of seven magnets that are ordered at 300 K, and Fe's current a polarisation of 21%, against 77% measured in a film (arXiv:2412.20531). Those runs had passed the checks that this one failed."}}, "run_times": {"this_property": ["PBEsol single point, 2 runs (6 atoms, spin-polarised): 11 s (150 k-points) and 15 s (1,300 k-points) on 4 vCPUs (AMD EPYC).", "PBEsol relaxation (6 atoms, 640 k-points, spin-polarised, 6 steps): 15 s on 4 vCPUs (AMD EPYC).", "PBEsol DFPT electron–phonon coupling with its ground state and Boltzmann resistivity (6 atoms, 9×9×9 k-mesh, 3×3×3 q-mesh, 22×22×22 fine k- and q-mesh, spin-polarised): 32 min on 60 vCPUs (Intel Xeon).", "Together these used 32 vCPU-hours."]}}